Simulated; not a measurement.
{"step": "AlHF* → AlF* + H*", "face": "D0₂₃-ZrAl₃(110)", "about": "Part of a network of reactions for the thermal atomic layer deposition of ZrAl3 on itself. The slab was cut from the crystal at rev-vdW-DF2's lattice (a = 4.007, c = 17.296 Å), and is 8.6 Å thick, with its lowest 57% of atoms held and Al outermost. In rev-vdW-DF2 it had the lowest surface energy of 26 endings of 5 low-index faces that aren't polar, each in its smallest cell, at chemical potentials midway between those of the film's equilibria with its two neighbouring solids. In rev-vdW-DF2's tests of this slab with Cl, CO and an adatom, a finer k-mesh than the energies' moved an energy of adsorption by up to 0.03 eV (1.9%), a wider cell (where the site was the same) by 0.01 eV (0.7%), and more held layers by 0.05 eV (3.6%), where the percentages are of those energies' mean size. The film is taken to be this form of the crystal, though it may grow in another, or be amorphous.", "method": "Plane-wave PAW DFT in our DFT code. rev-vdW-DF2 made the structures and vibrations, from starts that learned potentials proposed, and r²SCAN+rVV10, optB88-vdW and RPBE are single points on those structures. optB88-vdW is close kin to rev-vdW-DF2, so their agreement shows little, and RPBE has no dispersion, so it binds large fragments too weakly. A star marks what is adsorbed. Each fragment is alone in its cell on a clean face, where a film that grows is crowded and rough. Energies are electronic, with no zero-point energy unless they say so. The slab is Al66Zr18, with its lowest 48 atoms held, in a cell of 1.47 nm² by 25 Å, with a dipole correction. Its k-mesh is 2×2 shifted for structures and 3×3 shifted for energies, which are extrapolated from a Gaussian smearing of 0.2 eV. Each energy had a search for lower electronic states. rev-vdW-DF2's also tested for a magnet, and the other methods have spin only where it found one. Wavenumbers are with the slab held still, so by the reduced mass the stretch of a bond to one of its atoms is too low, by up to about half where that atom is much the lighter. Reactants and products are each at their lowest found, and apart, from runs that aren't among those timed here. Atoms count as bonded within 1.22 times the sum of their covalent radii plus 0.1 Å, and hollows of different stacking aren't told apart.", "search": "The learned potential PET-MAD began 18 scans and 40 guesses with the bonds half made, and refined the lowest, which it also tried at 24 other places. Another learned potential climbed from 32 copies of the lowest tops. DFT tried 2 of the lowest paths, and a lower one may exist. Moves between sites and conformers are taken to be faster than the step. One calculator jumped between all these structures, which is the likely cause of any warning on its trajectory's energy.", "known_errors": ["Against 15 barriers of small molecules on Ru, Rh, Ir and NiAl, derived from measurements (three are those of functionals that match molecular beams, one of them RPBE), the mean absolute error was 0.41 eV (46% of the mean size) in rev-vdW-DF2, 0.50 (55%) in r²SCAN+rVV10, 0.35 (39%) in optB88-vdW and 0.16 (18%) in RPBE. On average rev-vdW-DF2 put the 7 from the gas 0.56 eV (77%) too low, the 5 splittings on the surface 0.29 eV (31%) too low and the 3 recombinations 0.28 eV (22%) too high. In rev-vdW-DF2, 29 differences between them of over 0.2 eV (0.87 on average) were 58% off, and 86% had the right sign. So rev-vdW-DF2 missed our pass mark (0.2 eV and 25%, with differences under 50% off and 85% right in sign). RPBE met it. Trends between faces are barely tested. No measured case had a halogen, a precursor or a large ligand, or was on Mo or a silicide.", "In all 26 whole reactions that were checked against tabulated enthalpies (of metal halides, carbonyls and RuO₄), all four methods put the way from the gaseous precursor to the film too far uphill, by a mean 1.6 to 1.9 eV a molecule (47% to 57% of the mean size). Their spread doesn't show this error, and how it's shared among the steps is unknown.", "A random 162 steps were searched again on PET-MAD alone, about three times as hard and from another seed. In rev-vdW-DF2 its top was over 0.1 eV lower (about 14% of a typical barrier) in 24, and that much higher in 11. Only 10 of the lower ones were converged saddles that lead to the products, and those were at most 0.5 eV lower.", "As a test of the program alone, VASP made r²SCAN+rVV10 single points on the same structures for 1099 steps of smaller fragments without spin. Its barriers differed from our DFT code's by a mean 0.004 eV (0.6% of their mean size), and by at most 0.03."], "outcome": "The top is a saddle that was converged on DFT's forces, with a negative curvature along its mode. DFT relaxations from its two sides gave the structures before and after it. Those could stop at 0.05 eV/Å, so either may be a shelf and no true minimum.", "top_above_the_reactants_eV": {"rev-vdW-DF2": 0.36, "r²SCAN+rVV10": 0.4, "optB88-vdW": 0.39, "RPBE": 0.27, "range": "0.13 eV, 37% of their mean size (0.04 eV without RPBE)"}, "reaction_energy_eV": {"rev-vdW-DF2": 0.21, "r²SCAN+rVV10": 0.14, "optB88-vdW": 0.26, "RPBE": 0.09, "range": "0.17 eV, 97% of their mean size (0.12 eV without RPBE)", "signs": "agree"}, "rates": {"about": "By transition-state theory, at kT/h over the highest in free energy of the top and the two sides, with no tunnelling, diffusion or count of equivalent paths. Where two fragments meet, a constant is per site, and is to be multiplied by both coverages. The adsorbate's atoms vibrate harmonically on a rigid slab, with imaginary modes and those under 50 cm⁻¹ raised to that, which understates the entropy of what is loosely bound.", "°C": [200, 300, 400], "forward": {"rev-vdW-DF2_zero_point_change_to_the_top_eV": -0.04, "rev-vdW-DF2_prefactor_over_the_top_at_300_°C_per_s": "3.7e+13", "log10_rate_constant_per_s": {"rev-vdW-DF2": [10.2, 10.8, 11.3], "r²SCAN+rVV10": [9.7, 10.5, 11.0], "optB88-vdW": [9.8, 10.5, 11.0], "RPBE": [11.1, 11.6, 11.9], "range": [1.4, 1.1, 0.9], "range_without_RPBE": [0.5, 0.3, 0.3]}}, "backward": {"rev-vdW-DF2_zero_point_change_to_the_top_eV": -0.03, "rev-vdW-DF2_prefactor_over_the_top_at_300_°C_per_s": "1.3e+13", "log10_rate_constant_per_s": {"rev-vdW-DF2": [11.8, 12.1, 12.3], "r²SCAN+rVV10": [10.6, 11.1, 11.4], "optB88-vdW": [11.9, 12.2, 12.4], "RPBE": [11.4, 11.8, 12.0], "range": [1.3, 1.1, 1.0], "range_without_RPBE": [1.3, 1.1, 1.0]}}}, "in_rev-vdW-DF2": {"apart": {"AlHF*": "Al to 4 Al and 1 Zr; F to 1 Al", "AlF*": "Al to 5 Al", "H*": "H to 2 Al"}, "along_the_path": {"before": {"eV_against_the_top_on_the_structures_mesh": -0.27, "parting_Al1–H3_Å": 1.84, "bonded": "Al to 3 Al and 1 Zr; H to 1 Al"}, "top": {"eV_against_the_top_on_the_structures_mesh": 0.0, "parting_Al1–H3_Å": 3.15, "bonded": "Al to 4 Al and 1 Zr; H to 1 Al"}, "after": {"eV_against_the_top_on_the_structures_mesh": -0.14, "parting_Al1–H3_Å": 3.7, "bonded": "Al to 4 Al and 1 Zr; H to 2 Al"}}, "at_the_top": {"bonds_to_the_slab_Å": {"Al1–Zr(s)": [2.65], "Al1–Al(s)": [2.92, 2.97, 2.97, 2.99], "H3–Al(s)": [1.65]}, "own_bonds_Å": {"Al1–F2": 1.67}, "bader_charge_e": -0.92, "bader_charges_e": {"Al1": 0.68, "F2": -0.88, "H3": -0.71}, "work_function_eV": {"clean": 4.21, "with_it": 4.58}, "d_band_centre_of_the_bonded_atoms_when_clean_eV": 1.24, "largest_move_of_a_slab_atom_Å": 0.16, "wavenumbers_cm-1": "313i 40 78 126 166 204 438 805 1586", "structure_Å": "Al1 0.00 0.00 1.18; F2 -0.22 0.10 2.83; H3 3.13 0.09 1.51; Zr(s) 0.13 -0.10 -1.47; Al(s) 2.64 -0.65 0.11; Al(s) 0.66 -2.66 0.03; Al(s) -2.52 0.46 -0.32; Al(s) -0.46 2.56 -0.31"}}, "run_times": ["a search for a fragment's poses with the learned potential PET-MAD (87 atoms): 138 s on 16 vCPUs (AMD EPYC).", "a search for a step's saddles with the learned potential PET-MAD (87 atoms): 532 s on 16 vCPUs (Intel Xeon).", "rev-vdW-DF2 search for a saddle and its ends in our DFT code, with the learned potential PET-MAD choosing the steps (87 atoms): 428 s on 16 vCPUs (AMD EPYC).", "rev-vdW-DF2 relaxation of a slab in our DFT code (84 atoms): 34 s on 16 vCPUs (Intel Xeon).", "rev-vdW-DF2 single point on a slab in our DFT code, with a search for lower electronic states, 3 runs (84 to 87 atoms): 63 to 725 s each on 16 vCPUs (AMD EPYC, Intel Xeon).", "r²SCAN+rVV10 single point on a slab in our DFT code, with a search for lower electronic states, 2 runs (84 to 87 atoms): 99 to 154 s each on 16 vCPUs (AMD EPYC).", "optB88-vdW single point on a slab in our DFT code, with a search for lower electronic states, 2 runs (84 to 87 atoms): 56 to 71 s each on 16 vCPUs (AMD EPYC, Intel Xeon).", "RPBE single point on a slab in our DFT code, with a search for lower electronic states, 2 runs (84 to 87 atoms): 23 to 31 s each on 16 vCPUs (AMD EPYC).", "searches for saddles and their ends with a learned potential, and not DFT (87 atoms): 17 s on one shared H100.", "rev-vdW-DF2 force constants of an adsorbate by finite differences in our DFT code (87 atoms): 271 s on 16 vCPUs (Intel Xeon)."]}